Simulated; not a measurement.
{"formula": "CsTlGeSeS2", "space_group": "C2/m", "property": "effective masses", "method": {"name": "r²SCAN+rVV10 without spin–orbit coupling or phonons, as the bare bands' conductivity masses, averaged over each edge's carriers at 300 K", "program": "The DFT code and BoltzTraP2 26.3.1", "known_error": "In our tests against HSE06 with spin–orbit coupling, r²SCAN's mean masses were 8% off for the electrons of 12 semiconductors and 13% off for the holes of nine, which were mostly too light."}, "notes": ["A carrier's mass is the harmonic mean over directions.", "The distance to the next band is the least at one k-point, among the states within 0.1 eV of the edge.", "Spin–orbit coupling on its heavy atoms can change the masses markedly.", "Coordinates of k are in the reciprocal axes of the conventional cell.", "The remaining notes are on the crystal's structure and ground state.", "The gap in r²SCAN+rVV10 is typically 20 to 30% too narrow, by our tests."], "values": {"electron_mass_mₑ": 1.1, "electron_masses_by_direction_mₑ": {"along [10−1]": 0.81, "along b": 1.1, "at 21° from the normal to the ab plane": 1.9}, "electron_density_of_states_mass_mₑ": 1.7, "effective_density_of_conduction_states_at_300_K_per_cm3": 5.4e+19, "conduction_bottom_at": "near k = (0.03, 0, 0.3)", "distance_to_the_next_conduction_band_eV": 0.71, "hole_mass_mₑ": 1.3, "hole_masses_by_direction_mₑ": {"along b": 0.56, "at 16° from a": 2.8, "at 16° from the normal to the ab plane": 7.0}, "hole_density_of_states_mass_mₑ": 3.4, "effective_density_of_valence_states_at_300_K_per_cm3": 1.6e+20, "valence_top_at": "near k = (0.51, 0.47, −0.11)", "distance_to_the_next_valence_band_eV": 0.05}, "structure": {"cell": {"a": 13.575, "b": 6.908, "c": 9.971, "beta": 127.42}, "sites": [["Cs", "4i", 0.2142, 0, 0.843], ["Tl", "4i", 0.4074, 0, 0.6178], ["Ge", "4i", 0.1185, 0, 0.1889], ["Se", "4i", 0.1172, 0, 0.4189], ["S", "4g", 0, 0.2415, 0], ["S", "4i", 0.3044, 0, 0.2578]], "relaxed_in": "r²SCAN+rVV10", "starting_structure": "a calculated one from the Open Quantum Materials Database"}, "ground_state": {"method": "r²SCAN+rVV10", "program": "dft", "energy_above_hull_meV_per_atom": 0, "magnetic_order": "none"}, "notes_on_the_results": {"notes": ["The remaining notes are on the crystal's structure and ground state.", "The crystal's relaxation began in space group P-1 with 12 atoms in the primitive cell, and ended within 0.03 Å of the higher symmetry of space group C2/m."]}, "run_times": {"this_property": ["r²SCAN+rVV10 single point with band energies, 5 runs (12 atoms, 36 k-points): from 11 s (bands at 92 k-points) to 59 s (bands at 320 k-points) on 16 vCPUs (Intel Xeon), summing to 2.7 min.", "r²SCAN+rVV10 single point with band energies (12 atoms, 36 k-points, bands at 2 k-points): 14 s on 4 vCPUs (Intel Xeon).", "BoltzTraP2, band interpolation and Boltzmann transport (12 atoms, 3 bands, 619 irreducible k-points): 7 s on 4 vCPUs (AMD EPYC).", "Together these used 45 vCPU-minutes."]}}